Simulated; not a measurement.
{"formula": "Ag2ZnIn2S5", "space_group": "Cm", "property": "surface energy and band edges", "of": {"face": "(0 1 0)", "termination": "Ag2ZnIn2S5, with Ag2ZnIn2S5 at 1.99 Å beneath it as cut"}, "method": {"name": "r²SCAN on a slab, with HSE06 for the band edges that are marked so", "program": "dft", "known_error": "In our tests on ten faces, ionisation energies were on average 0.4 eV off in HSE06 and 0.8 in r²SCAN, and up to 1.1 and 1.7 too low (MgO), and seven faces' affinities 0.3 and 0.4 eV off on average, and up to 0.9 and 1.2; the surface energy is untested."}, "notes": ["The cut breaks 3.4 Ag–S (2.55 to 2.56 Å), 3.4 In–S (2.48 to 2.51 Å) and 1.7 Zn–S (2.37 Å) bonds per nm², for the two new faces together.", "The slab is bare and stoichiometric. A learned potential (PET-OMat) chose its cut and starting positions, from which r²SCAN relaxed it, with its middle held. A reconstruction may have been missed.", "The remaining notes are on the crystal's structure and ground state.", "r²SCAN puts Cu's and Ag's filled d levels too high, so such a compound's gap is typically 0.6 to 1.1 eV too narrow, and can close."], "structure": {"cell": {"a": 20.972, "b": 3.984, "c": 5.849, "beta": 106.12}, "sites": [["Ag", "2a", 0, 0, 0], ["Ag", "2a", 0.2118, 0, 0.206], ["Zn", "2a", 0.4117, 0, 0.4127], ["In", "2a", 0.6032, 0, 0.6118], ["In", "2a", 0.8092, 0, 0.8003], ["S", "2a", 0.1066, 0, 0.8678], ["S", "2a", 0.3167, 0, 0.067], ["S", "2a", 0.5033, 0, 0.2746], ["S", "2a", 0.7061, 0, 0.4747], ["S", "2a", 0.903, 0, 0.6209]], "relaxed_in": "r²SCAN", "starting_structure": "a calculated one, made by putting other elements into a structure from the Materials Project or the Crystallography Open Database and relaxing it with the learned potential PET-OMat", "slab": {"atoms": 90, "thickness_A": 17.9, "surface_cell": {"a": 5.85, "b": 20.15, "gamma": 89.9}}}, "values": {"surface_energy_J_per_m2": 0.48, "ionisation_energy_eV": 5.55, "electron_affinity_eV": 4.94, "ionisation_energy_hse06_eV": 6.01, "electron_affinity_hse06_eV": 4.76, "gap_at_face_eV": 0.61, "tensile_surface_stress_averaged_over_directions_N_per_m": 0.4, "outer_atoms_move_out_from_slab_middle_A": {"S": {"least": -0.01, "greatest": 0.42}, "Zn": -0.61, "In": -0.48, "Ag": -0.47}}, "ground_state": {"method": "r²SCAN", "program": "dft", "energy_above_hull_meV_per_atom": 21, "magnetic_order": "none"}, "run_times": {"this_property": ["The learned potential PET-OMat, first guess at the structure, which DFT may not use (10 atoms): 14 s on 4 vCPUs (AMD EPYC).", "The learned potential PET-OMat, screening and relaxations of candidate slabs, 5 runs (at most 128 atoms): from 50 s (1 face) to 3.6 min (15 faces) on 16 vCPUs, summing to 7.5 min.", "r²SCAN relaxation in a fixed cell, 2 runs (8 k-points, cell with vacuum): 71 s (60 atoms, 5 steps) and 2.6 min (90 atoms, 7 steps) on 16 vCPUs (AMD EPYC).", "r²SCAN single point, 19 runs: from 9 s (10 atoms, 153 k-points) to 4.8 min (80 atoms, 42 k-points, cell with vacuum) on 16 vCPUs (AMD EPYC), summing to 23 min.", "r²SCAN single point, 3 runs (10 atoms): from 28 s (144 k-points) to 31 s (160 k-points) on 4 vCPUs (AMD EPYC), summing to 88 s.", "r²SCAN single point with band energies (90 atoms, 10 k-points, bands at 14 k-points, cell with vacuum): 3.1 min on 16 vCPUs (AMD EPYC).", "r²SCAN single point with band energies (10 atoms, 100 k-points, bands at 1 k-point): 16 s on 4 vCPUs (AMD EPYC).", "HSE06 single point, 2 runs: 25 s (10 atoms, 100 k-points) and 3.0 min (60 atoms, 3 k-points, cell with vacuum) on 16 vCPUs (AMD EPYC).", "Together these used 11 vCPU-hours.", "These runs were for 7 cuts of its faces together."]}}